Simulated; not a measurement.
{"formula": "Li4CrTi3S8", "space_group": "Cm", "property": "Bader charges", "method": {"name": "r²SCAN, with Bader's analysis of the density", "program": "our DFT code", "known_error": "In our tests on over 100 crystals, our DFT code's and VASP's mean charges of an element differed by 0.01 e in the median, and by about 0.3 e at most, in perchlorates, where our DFT code's match a calculation with all the electrons."}, "notes": ["Sites are numbered by element in the order of the structure's list, and are given only where an element's atoms differ by 0.05 e or more.", "A Bader charge is not an oxidation state: in a salt it's usually smaller, and in an alloy it also counts how the atoms share the space.", "Our own script averages the atoms' charges, and gives any maximum of the density on a bond between two like atoms of a non-metal or metalloid to those atoms.", "The remaining notes are on the crystal's structure and ground state.", "r²SCAN can choose the wrong magnetic order, or give one to a crystal that really has none."], "caution": "The crystal's structure or ground state is in some doubt; see the notes after the results.", "values": {"mean_charges_e": {"Li": 0.9, "Cr": 1.42, "Ti": 1.72, "S": -1.28}, "charges_of_unlike_sites_e": {"S1": -1.26, "S2": -1.34, "S3": -1.32, "S4": -1.25, "S5": -1.26, "S6": -1.26}, "mean_basin_volumes_Å3": {"Li": 3.6, "Cr": 9.6, "Ti": 9.5, "S": 25.7}}, "structure": {"cell": {"a": 12.137, "b": 7.008, "c": 7.302, "beta": 123.7}, "sites": [["Li", "2a", 0, 0, 0], ["Li", "2a", 0.4832, 0, 0.979], ["Li", "4b", 0.2336, 0.2322, 0.0003], ["Cr", "2a", 0.9883, 0, 0.4933], ["Ti", "2a", 0.499, 0, 0.4952], ["Ti", "4b", 0.2309, 0.271, 0.4956], ["S", "2a", 0.2272, 0, 0.7205], ["S", "2a", 0.2471, 0, 0.2767], ["S", "2a", 0.7384, 0, 0.7508], ["S", "2a", 0.745, 0, 0.2574], ["S", "4b", 0.4812, 0.2559, 0.7209], ["S", "4b", 0.4903, 0.2535, 0.2573]], "relaxed_in": "r²SCAN", "starting_structure": "a calculated one, made by putting other elements into a structure from the Materials Project or the Crystallography Open Database and relaxing it with the learned potential PET-OMat"}, "ground_state": {"method": "r²SCAN", "program": "our DFT code", "energy_above_hull_meV_per_atom": 18, "magnetic_order": "antiferromagnetic"}, "notes_on_the_results": {"notes": ["The remaining notes are on the crystal's structure and ground state.", "The crystal's structure is within 0.1 Å of space group R3m.", "The crystal's relaxation began in space group R-3m with 16 atoms in the primitive cell, and didn't keep that symmetry.", "Against the structure on which the magnetic orders were first compared, the lowest one's relaxation strains the crystal by up to 1.0% and shifts atoms by up to 0.17 Å.", "Calculated moments can open a gap as narrow as this crystal's in one that is really a metal, as r²SCAN's do in TaSe₂, though a real gap may also be wider."]}, "run_times": {"this_property": ["Our DFT code, r²SCAN single point with Bader charges (32 atoms, 72 k-points, spin-polarised): 2.6 min on 16 vCPUs (Intel Xeon)."]}}